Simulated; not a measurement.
{"formula": "Ti4VSi3", "space_group": "I4/mcm", "property": "orbital make-up of the electronic states", "method": {"name": "r²SCAN, with Löwdin's projections of the states", "program": "our DFT code", "known_error": "In our tests on 61 crystals, our DFT code and VASP agreed within 0.05 eV on a centre and 1 point on a share nine times in ten, but another choice of orbitals often changes a share by 10 to 60% of itself, and typically moves a centre by 0.1 eV, or by 0.3 for an early metal's d and 0.7 for a metal's p."}, "notes": ["Our DFT code projects the states on free atoms' orbitals, made orthogonal by Löwdin's method, and our own script averages over energy, so counts and shares are approximate.", "A shell's centre is the mean energy of the middle 80% of its filled states, over all its element's atoms, and its marks are the means around their 10% and 90% points. Its count includes its share of the bonds, so a formally empty shell has one too.", "Energies are from the Fermi level, and states are counted down to −17 eV. A shell may have gaps between its marks, so its centre is a mean and needn't be a level. Weight in a distant band can pull a mark far out, and the centre too.", "Densities of states are of both spins, and are converged to about 5%, except beside narrow peaks and in dips. Those at the Fermi level are averaged over about 0.1 eV, so beside a steep edge they take in its tail.", "The rest of the states lies in shells that aren't named, such as most elements' outer s, or in no orbital, as between the atoms. Most metals' empty p shells aren't projected on, so their neighbours' counts and shares take in part of that weight."], "values": {"filled_shells": {"Ti 3d": {"electrons_per_atom": 3.0, "centre_eV": -1.61, "lower_mark_eV": -4.8, "upper_mark_eV": -0.3}, "V 3d": {"electrons_per_atom": 4.0, "centre_eV": -1.6, "lower_mark_eV": -3.9, "upper_mark_eV": -0.3}, "Si 3p": {"electrons_per_atom": 3.2, "centre_eV": -3.18, "lower_mark_eV": -5.8, "upper_mark_eV": -1.6}}, "states_at_the_fermi_level_per_eV_per_atom": 0.66, "mean_states_per_eV_per_atom_in_ranges_from_the_fermi_level": {"−1.5 to 0 eV": 0.82, "−0.3 to 0 eV": 0.83, "0 to 0.3 eV": 0.53, "0 to 1.5 eV": 0.7}, "shares_at_the_fermi_level_percent": {"Ti 3d": 64, "V 3d": 23, "Si 3p": 5, "the rest": 8}, "states_at_the_fermi_level_per_eV_per_atom_of_its_element": {"Ti 3d": 0.85, "V 3d": 1.19, "Si 3p": 0.095}}, "structure": {"cell": {"a": 9.793, "c": 4.891}, "sites": [["Ti", "16k", 0.0807, 0.2202, 0], ["V", "4b", 0, 0.5, 0.25], ["Si", "4a", 0, 0, 0.25], ["Si", "8h", 0.1561, 0.6561, 0]], "relaxed_in": "r²SCAN", "starting_structure": "a calculated one from the Alexandria database"}, "ground_state": {"method": "r²SCAN", "program": "our DFT code", "energy_above_hull_meV_per_atom": 20, "magnetic_order": "none"}, "notes_on_the_results": {"notes": ["Within 1.5 eV of the Fermi level the density of states, per eV and atom and averaged over about 0.1 eV, is highest (1.34) at −0.70 eV. It stays above half of that from −0.88 to −0.03 eV. Within 1.5 eV of the Fermi level it is lowest (0.34) at the lower end of that range."]}, "run_times": {"this_property": ["Our DFT code, r²SCAN single point with density of states (16 atoms, 8×8×8 k-mesh, 15×15×15 k-mesh for the density of states): 41 s on 16 vCPUs (AMD EPYC)."]}}